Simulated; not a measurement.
{"guest": "Rh", "face": "C54-TiSi₂(111)", "about": "Rh in place of Ti, from the face inwards. That bears on whether it gathers at the face of a growing film of TiSi2, or is buried in it. The face was cut from the crystal with a = 4.81, b = 8.27, c = 8.54 Å, with Si outermost.", "method": "Plane-wave PAW DFT in VASP 6.6.1, with its usual datasets at 450 eV. rev-vdW-DF2 made the structures, from the proposals of the learned potential PET-MAD. RPBE, BEEF-vdW and r²SCAN+rVV10 are single points on those, with all lengths scaled to each one's own lattice. The face is an ideal one, in a small cell with no other defect, and energies are electronic unless they say otherwise. The slab is Ti18Si36, 10.6 Å thick with its lowest 15 atoms held, in a cell of 0.68 nm² by 24.4 Å. Its k-mesh is 3×2 shifted for structures and 5×4 shifted for energies, which are extrapolated from a Gaussian smearing of 0.2 eV, and have a dipole correction. The slab's runs have no spin, and each state was tested for a magnet from one start in rev-vdW-DF2. As the clean slab relaxed, an atom moved by 1.07 Å from the ideal cut. Against rev-vdW-DF2's, lengths are +0.7% in RPBE, -0.1% in BEEF-vdW, -0.4% in r²SCAN+rVV10. The guest is counted from solid Rh, and the atom that it replaces from solid Ti, which needn't be in equilibrium with this compound.", "search": "One Ti atom was replaced in each of 3 of its planes. At each site, PET-MAD relaxed 32 starts up to 1.5 Å off the site, and DFT the lowest one or two that stayed within 2.4 Å of it and left the other atoms on theirs. Any structure in which whole planes of the film had slid was set aside, even if lower, since these values are for the unfaulted film. The guest may be lower between the atoms, on top of the face, or where a neighbour has filled the site, none of which is sought here, and nor is any barrier.", "known_errors": ["Our check against measurements, mostly quoted ones, had only lone atoms in pure metals, with no halogen and only two on a lattice site. It added the interstitials' zero-point energies. For the deepest H's energy against the enthalpy of solution in the bulk, in 14 cases (H), rev-vdW-DF2 was off by a mean 0.11 eV (24% of their mean size), and by 21% in the changes between them, which met our mark. The first figure is 42% in RPBE, 52% in BEEF-vdW and 23% in r²SCAN+rVV10. For the face's state against the deepest, beside the enthalpy of segregation, in 15 cases (C, S, Si and H), rev-vdW-DF2 was off by a mean 0.29 eV (23% of their mean size), and by 56% in the changes between them, which missed our mark. The first figure is 25% in RPBE, 25% in BEEF-vdW and 30% in r²SCAN+rVV10. Those on a lattice site were off by 0.70 eV (50%) and 0.75 eV (79%), against measurements that we had marked beforehand as weak.", "In random samples, the differences between a case's states and tops moved by a mean 0.01 eV (1% of their mean size) and at most 0.10 eV, in 174 cases, with two more k-points each way in rev-vdW-DF2. Lone atoms' formation energies then moved by a mean 0.01 eV (1% of their mean size) and at most 0.14 eV, in 171 cases. The Bader charges' grid wasn't tested.", "Our DFT code, a second code with its own datasets, differed on the energies between states and tops by a mean 0.02 eV (1% of their mean size) and at most 0.14 eV, in 122 cases, and in r²SCAN+rVV10 by a mean 0.02 eV (1% of their mean size) and at most 0.15 eV, in 122 cases. It didn't repeat the formation energies.", "On lattice sites, a larger slab moved those differences in rev-vdW-DF2 by a mean 0.11 eV (13% of their mean size) and at most 0.53 eV, in 18 cases, and the formation energies by a mean 0.09 eV (5% of their mean size) and at most 0.59 eV, in 20 cases.", "Between the atoms, a larger slab moved those differences in rev-vdW-DF2 by a mean 0.08 eV (4% of their mean size) and at most 0.37 eV, in 9 cases, and the formation energies by a mean 0.05 eV (4% of their mean size) and at most 0.20 eV, in 9 cases.", "With three times the starts, on the same potential, 1 of 119 states and 1 of 15 tops were new or over 0.05 eV lower."], "sites": [{"site_under_the_outermost_atoms_Å": 1.0, "the_guest_lies": "in the site", "formation_energy_eV": {"rev-vdW-DF2": -0.17, "RPBE": -0.29, "BEEF-vdW": -0.23, "r²SCAN+rVV10": -0.19, "range": "0.12 eV, 55% of their mean size", "signs": "agree"}, "energy_over_that_at_4.7_Å_eV": {"rev-vdW-DF2": -0.99, "RPBE": -0.99, "BEEF-vdW": -0.97, "r²SCAN+rVV10": -1.06, "range": "0.09 eV, 9% of their mean size", "signs": "agree"}, "in_rev-vdW-DF2": {"move_off_the_site_Å": 0.26, "height_over_the_clean_face's_outermost_atoms_Å": -1.22, "nearest_neighbours_Å": {"Si": [2.41, 2.43, 2.5, 2.55, 2.57, 2.66, 2.67, 2.91]}, "bader_charge_e": -0.96, "largest_move_of_a_film_atom_Å": 0.22, "it_and_its_neighbours_Å": "Rh 0.00 0.00 -1.22; Si -0.93 -0.97 -3.22; Si -1.57 -1.76 -0.62; Si -1.50 1.67 -0.14; Si 2.22 1.09 -0.62; Si 0.73 1.00 -3.47; Si 2.02 -1.16 0.05; Si 2.19 -1.03 -2.34; Si -1.63 2.09 -2.45"}}, {"site_under_the_outermost_atoms_Å": 1.8, "the_guest_lies": "in the site", "formation_energy_eV": {"rev-vdW-DF2": 0.61, "RPBE": 0.53, "BEEF-vdW": 0.57, "r²SCAN+rVV10": 0.71, "range": "0.18 eV, 30% of their mean size", "signs": "agree"}, "energy_over_that_at_4.7_Å_eV": {"rev-vdW-DF2": -0.21, "RPBE": -0.17, "BEEF-vdW": -0.18, "r²SCAN+rVV10": -0.16, "range": "0.05 eV, 28% of their mean size", "signs": "agree"}, "in_rev-vdW-DF2": {"move_off_the_site_Å": 0.41, "height_over_the_clean_face's_outermost_atoms_Å": -2.17, "nearest_neighbours_Å": {"Si": [2.42, 2.5, 2.51, 2.57, 2.65, 2.7, 2.71, 2.8]}, "bader_charge_e": -0.85, "largest_move_of_a_film_atom_Å": 0.28, "it_and_its_neighbours_Å": "Rh 0.00 0.00 -2.17; Si -0.05 -2.07 -3.42; Si 1.52 1.99 -2.32; Si -2.32 -0.95 -2.31; Si 0.74 0.90 -4.46; Si 2.27 -0.99 -3.12; Si -1.53 2.01 -3.13; Si 1.44 -1.66 -0.57; Si -2.08 1.04 -0.61"}}, {"site_under_the_outermost_atoms_Å": 4.7, "the_guest_lies": "in the site", "formation_energy_eV": {"rev-vdW-DF2": 0.82, "RPBE": 0.7, "BEEF-vdW": 0.74, "r²SCAN+rVV10": 0.87, "range": "0.17 eV, 22% of their mean size", "signs": "agree"}, "in_rev-vdW-DF2": {"move_off_the_site_Å": 0.08, "height_over_the_clean_face's_outermost_atoms_Å": -4.77, "nearest_neighbours_Å": {"Si": [2.51, 2.54, 2.57, 2.58, 2.69, 2.78, 2.79, 2.8, 2.81, 2.95]}, "bader_charge_e": -0.76, "largest_move_of_a_film_atom_Å": 0.16, "it_and_its_neighbours_Å": "Rh 0.00 0.00 -4.77; Si -0.80 -0.98 -6.94; Si 2.34 0.90 -4.40; Si -1.50 -2.05 -4.36; Si 0.08 2.05 -3.20; Si -0.65 -0.91 -2.32; Si -1.51 1.98 -5.99; Si 0.84 0.97 -7.24; Si -2.24 1.02 -3.44; Si 2.29 -1.06 -6.00; Si 1.63 -2.04 -3.38"}}], "run_times": ["rev-vdW-DF2 single points on a crystal at several volumes in VASP, 3 runs (1 to 6 atoms): 361 to 784 s each on 16 vCPUs (AMD EPYC).", "RPBE single points on a crystal at several volumes in VASP, 3 runs (1 to 6 atoms): 28 to 281 s each on 16 vCPUs (AMD EPYC, Intel Xeon).", "BEEF-vdW single points on a crystal at several volumes in VASP, 3 runs (1 to 6 atoms): 242 to 917 s each on 16 vCPUs (AMD EPYC, Intel Xeon).", "r²SCAN+rVV10 single points on a crystal at several volumes in VASP, 3 runs (1 to 6 atoms): 82 to 1,004 s each on 16 vCPUs (AMD EPYC).", "a search with the learned potential PET-MAD, 4 runs (54 atoms): 47 to 69 s each on 16 vCPUs (AMD EPYC, Intel Xeon).", "rev-vdW-DF2 relaxation of a slab in VASP, with the learned potential PET-MAD choosing the steps, 5 runs (54 atoms): 446 to 786 s each on 16 vCPUs (AMD EPYC, Intel Xeon).", "rev-vdW-DF2 single point on a slab in VASP, with Bader's charges by critic2, 4 runs (54 atoms): 603 to 779 s each on 16 vCPUs (AMD EPYC, Intel Xeon).", "RPBE, BEEF-vdW and r²SCAN+rVV10 single points on a slab in VASP, 4 runs (54 atoms): 1,650 to 3,027 s each on 16 vCPUs (AMD EPYC).", "rev-vdW-DF2 test for spin in VASP, 4 runs (54 atoms): 868 to 1,102 s each on 16 vCPUs (AMD EPYC, Intel Xeon)."]}